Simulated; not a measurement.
{"formula": "YbMn2As2", "space_group": "P-3m1", "property": "relaxed structure and formation energy", "method": {"name": "r²SCAN", "program": "dft", "known_error": "On magnetic metals in our tests, it missed measured formation enthalpies by 0.08 eV per atom and volumes by 2% on average."}, "notes": ["The hull is built from a list of measured and predicted phases of these elements, in the same method. Most of those were relaxed by a learned potential and then loosely by DFT, which in a few left the potential's cell as it was.", "In our tests the cohesive energies of 22 transition metals missed by 0.4 eV per atom on average, and a compound carries its elements' errors in proportion.", "Our list of phases has no other structure of this formula, so none was compared.", "r²SCAN binds trivalent Yb too weakly, by about 0.6 eV for each Yb atom beyond its usual error, and divalent YbCl₂ by 0.4, in our tests against measurement.", "r²SCAN can give a metal moments that are too large, or that the real one lacks, and can choose the wrong order.", "r²SCAN's large moments on Mn made several metals' volumes over 5% too large in our tests."], "caution": "Some of these results are doubtful; see the notes after them.", "values": {"formation_energy_eV_per_atom": -0.932, "energy_above_hull_meV_per_atom": 0, "cohesive_energy_eV_per_atom": 3.78, "band_gap_eV": 0.0, "states_at_fermi_level_per_eV_per_atom": 0.16, "unenhanced_sommerfeld_coefficient_mJ_per_K2_per_mol_of_atoms": 0.38, "density_g_per_cm3": 6.94, "volume_Å3_per_atom": 20.7, "magnetic_order": "antiferromagnetic", "kind_of_order_is_decided_in_this_method": true, "net_moment_μB_per_formula_unit": 0.0, "formation_energy_with_spin_orbit_eV_per_atom": -0.929, "band_gap_with_spin_orbit_eV": 0.0, "states_at_fermi_level_with_spin_orbit_per_eV_per_atom": null, "dimensions_of_bonding": 3, "is_polar": false, "nearest_neighbours_Å": {"Mn–As": 2.52, "Yb–As": 2.97}, "neighbours": {"Yb": "6 As at 2.97 Å [YbAs₆ octahedron]", "Mn": "4 As (1 at 2.52 and 3 at 2.57 Å) and 3 Mn at 2.94 Å [MnAs₄ tetrahedron]", "As": "4 Mn (1 at 2.52 and 3 at 2.57 Å) and 3 Yb at 2.97 Å"}, "shortest_distances_of_other_pairs_Å": {"Yb–Mn": 3.53}, "lowest_mixture_of_other_formulas": [{"formula": "Mn3As2", "space_group": "Ibam", "share_of_atoms": 0.533, "formation_energy_eV_per_atom": -0.43, "structure_is_from": "our own calculations"}, {"formula": "Yb4As3", "space_group": "I-43d", "share_of_atoms": 0.327, "formation_energy_eV_per_atom": -1.509, "structure_is_from": "the Materials Project"}, {"formula": "Yb2Mn12As7", "space_group": "P-6", "share_of_atoms": 0.14, "formation_energy_eV_per_atom": -0.551, "structure_is_by_analogy": true}], "energy_above_that_mixture_meV_per_atom": -133}, "structure": {"cell": {"a": 4.192, "c": 6.803}, "sites": [["Yb", "1a", 0, 0, 0], ["Mn", "2d", "1/3", "2/3", 0.3773], ["As", "2d", "1/3", "2/3", 0.748]], "relaxed_in": "r²SCAN", "before_relaxation": {"source": "a measured one from the Crystallography Open Database", "space_group": "P-3m1", "cell": {"a": 4.226, "c": 6.964}, "sites": [["Yb", "1a", 0, 0, 0], ["Mn", "2d", "1/3", "2/3", 0.38], ["As", "2d", "1/3", "2/3", 0.74]]}}, "measured": ["Measured at an unlisted temperature: a = 4.226 Å and c = 6.964 Å (Ruehl and Jeitschko, Materials Research Bulletin 14, 513, 1979; COD 1525186). The relaxed volume is 3.9% smaller. In the measured cell, the relaxed fractional coordinates put every atom within 0.06 Å of its measured place."], "notes_on_the_results": {"notes": ["DFT reaches this structure both by itself and after a learned potential has taken the relaxation's first steps. No distortion of lower symmetry was looked for, except any that an order of spins or orbitals brings, so the crystal may be unstable against one.", "The values with spin–orbit coupling rest on a further run, with no atom moved and the spins started along c. All the others leave it out. The states vary steeply with energy near the Fermi level, so their average can be far from the density at that level itself.", "The states at the Fermi level are averaged over about 0.1 eV. Its bands overlap so little that this average may be what gives it most of them, so they and the Sommerfeld coefficient are only rough.", "Through its 6 As, Yb shares edges with 6 Yb and 6 Mn, and corners with 12 Mn. Through its 4 As, Mn shares edges with 3 Yb and 3 Mn, and corners with 6 Yb and 6 Mn (Mn–As–Mn 110°).", "The formation energy is relative to fcc Yb, antiferromagnetic δ-Mn (lower in r²SCAN than its usual form) and black As (not its usual form).", "The relaxed crystal is itself among the listed phases, one from the Materials Project, and the Materials Project or the COD lists a sample in its space group.", "It has no gap, as the valence and conduction bands overlap, by at least 0.05 eV. r²SCAN puts ytterbium's filled 4f states too high, which often closes a gap. In that functional the crystal's electrons nearly fill whole bands, so the real one may well be a semiconductor.", "With spin–orbit coupling it has no gap, as the valence and conduction bands overlap by at least 0.10 eV. Without it there is none, as they overlap by at least 0.05 eV. The two overlaps come from different k-points, so a change in them needn't all be the coupling's."]}, "run_times": {"relaxation_and_ground_state": ["r²SCAN single point, 9 runs (spin-polarised): from 21 s (5 atoms, 144 k-points) to 91 s (5 atoms, 972 k-points) on 4 vCPUs (AMD EPYC), summing to 7.0 min.", "r²SCAN single point, 6 runs (spin-polarised, light settings): from 25 s (10 atoms, 288 k-points) to 50 s (20 atoms, 144 k-points) on 16 vCPUs (AMD EPYC), summing to 3.5 min.", "r²SCAN relaxation, 3 runs (spin-polarised): from 1.7 min (10 atoms, 225 k-points, 6 steps) to 3.4 min (5 atoms, 450 k-points, 7 steps) on 16 vCPUs (AMD EPYC), summing to 7.0 min.", "r²SCAN relaxation (5 atoms, 196 k-points, spin-polarised, 5 steps): 73 s on 4 vCPUs (AMD EPYC).", "r²SCAN single point with band energies, 2 runs (5 atoms, 972 k-points, spin-polarised): 44 s (bands at 231 k-points) and 76 s (bands at 823 k-points) on 16 vCPUs (AMD EPYC).", "r²SCAN single point with band energies (5 atoms, 972 k-points, bands at 21 k-points, spin-polarised): 1.7 min on 4 vCPUs (AMD EPYC).", "r²SCAN single point with density of states (5 atoms, 240 k-points, 1,920-point k-mesh for the density of states, spin-polarised): 19 s on 16 vCPUs (AMD EPYC).", "r²SCAN+SOC single point with density of states (5 atoms, 240 k-points, 1,920-point k-mesh for the density of states): 2.0 min on 16 vCPUs (AMD EPYC).", "r²SCAN+SOC single point with band energies (5 atoms, 240 k-points, bands at 10 k-points): 2.2 min on 4 vCPUs (AMD EPYC).", "Together these used 4.8 vCPU-hours."]}}